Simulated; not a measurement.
{"formula": "Mg2ZnAl9", "space_group": "P4/mmm", "property": "optical response and colour of a metal", "method": {"name": "r²SCAN", "program": "dft", "known_error": "In our tests on 21 metals, its reflectance near 633 nm missed the measured one by 4 percentage points in the median, but by 19 to 28 in copper, TiN and AuAl₂, and in an earlier test by 38 in VN."}, "notes": ["The spectrum is that of independent particles, without local fields or spin–orbit coupling. The free electrons' damping isn't calculated, but taken as 0.1 eV. The transitions between bands are smeared by 0.1 eV, and their lifetimes, which would smooth peaks and dips, are left out.", "A reflectance is a flat surface's at normal incidence, and the colour is that of its mirror reflection in daylight. They and ε are means over polarisations. The film is free-standing and has that mean ε, and the sunlight is AM1.5G. The sphere is far smaller than the wavelength, and a value for a range is a mean over photon energy. The dip is the lowest clear local minimum from 390 to 750 nm, and its place is only rough.", "The lowest plasmon is taken as the first energy at which ε₁ rises through zero with an ε₂ under 2, or under 5 if that zero is sharp. The strongest peak of energy loss can lie far higher. Over 8 eV ε₁ often grazes zero, so the plasmon can be many eV wide, and another zero could have counted. Its energy hasn't been tested against measurement."], "structure": {"cell": {"a": 4.053, "c": 12.244}, "sites": [["Mg", "2g", 0, 0, 0.3311], ["Zn", "1a", 0, 0, 0], ["Al", "1c", 0.5, 0.5, 0], ["Al", "2e", 0, 0.5, 0.5], ["Al", "2h", 0.5, 0.5, 0.3301], ["Al", "4i", 0, 0.5, 0.1607]], "relaxed_in": "r²SCAN", "starting_structure": "a calculated one from the Alexandria database"}, "values": {"unscreened_plasma_energy_of_free_electrons_eV": 9.5, "least_unscreened_plasma_energy_over_polarisations_eV": 9.01, "polarisation_of_plasmon_and_onset": "none, as they are those of the mean ε", "lowest_plasmon_eV": 15.04, "interband_onset_eV": null, "reflectance_percent": {"450 nm": 89, "550 nm": 88, "633 nm": 85, "650 nm": 83}, "permittivity_at_633_nm": {"ε1": -49, "ε2": 41}, "dip_in_reflectance": {"wavelength_nm": 720, "reflectance_percent": 77}, "interband_ε2": {"0.5 eV": 146, "0.75 eV": 94, "1 eV": 51, "1.25 eV": 34, "1.5 eV": 27, "2 eV": 35, "3 eV": 7.1, "5 eV": 1.3}, "plasmonic_quality_−ε1/ε2_at_633_nm": 1.2, "colour_CIELAB": {"L*": 95, "a*": -1, "b*": -1, "C*": 2}, "sunlight_absorbed_by_an_opaque_piece_percent": 12, "daylight_through_a_10_nm_film_percent": 8, "width_of_hyperbolic_range_eV": 0.0, "absorption_of_a_small_sphere_in_water_um2_per_um3": {"400 to 700 nm": 3.3, "700 to 1350 nm": 1.4}, "mean_interband_ε2_from_800_to_2500_nm": 62}, "ground_state": {"method": "r²SCAN", "program": "dft", "energy_above_hull_meV_per_atom": 53, "magnetic_order": "none"}, "notes_on_the_results": {"notes": ["The free electrons' plasma energy is 9.50 eV (9.7 across c and 9.0 along c). With the transitions between bands, the lowest plasmon lies at 15.04 eV, where the mean ε₁ rises through zero and ε₂, with the free electrons' part, is 0.10.", "Up to 8 eV, the mean ε₂ of the transitions between bands has a local peak of 49 at 1.8 eV. It is already over 1 at 0.3 eV, the lowest energy that is looked at, so no onset is given. A clear window, in which it stays under 1 just above the plasmon, is looked for only where the plasmon lies under 5 eV.", "At 633 nm, depending on the polarisation, it reflects 84% across c and 86% along c, a contrast of 2 points.", "Between 0.5 and 5 eV, a small sphere of it in water absorbs with its most prominent peak at 1.72 eV, where its cross-section for each volume is 3.3 μm² per μm³ and ε is −27 + 38i for the polarisation that absorbs most. By 5 eV that cross-section has risen further, to 33. The sphere's plasmon needs ε₁ near −3.5 and a small ε₂."]}, "run_times": {"this_property": ["r²SCAN single point with independent-particle optics (12 atoms, 288 k-points, 95 bands, k·p interpolation between the k-points): 1.9 min on 4 vCPUs (Intel Xeon)."]}}